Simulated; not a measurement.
{"formula": "Y3Mg3Pt2Au", "space_group": "P-62m", "property": "optical response and colour of a metal", "method": {"name": "r²SCAN", "program": "dft", "known_error": "In our tests on 21 metals, its reflectance near 633 nm missed the measured one by 4 percentage points in the median, but by 19 to 28 in copper, TiN and AuAl₂, and in an earlier test by 38 in VN."}, "notes": ["The spectrum is that of independent particles, without local fields or spin–orbit coupling. The free electrons' damping isn't calculated, but taken as 0.1 eV. The transitions between bands are smeared by 0.1 eV, and their lifetimes, which would smooth peaks and dips, are left out.", "A reflectance is a flat surface's at normal incidence, and the colour is that of its mirror reflection in daylight. They and ε are means over polarisations. The film is free-standing and has that mean ε, and the sunlight is AM1.5G. The sphere is far smaller than the wavelength, and a value for a range is a mean over photon energy. The dip is the lowest clear local minimum from 390 to 750 nm, and its place is only rough.", "The lowest plasmon is taken as the first energy at which ε₁ rises through zero with an ε₂ under 2, or under 5 if that zero is sharp. The strongest peak of energy loss can lie far higher. Over 8 eV ε₁ often grazes zero, so the plasmon can be many eV wide, and another zero could have counted. Its energy hasn't been tested against measurement."], "structure": {"cell": {"a": 7.437, "c": 4.061}, "sites": [["Y", "3f", 0.4159, 0, 0], ["Mg", "3g", 0.7505, 0, 0.5], ["Pt", "2d", "1/3", "2/3", 0.5], ["Au", "1a", 0, 0, 0]], "relaxed_in": "r²SCAN", "starting_structure": "a calculated one from the Open Quantum Materials Database"}, "values": {"unscreened_plasma_energy_of_free_electrons_eV": 3.63, "least_unscreened_plasma_energy_over_polarisations_eV": 2.77, "polarisation_of_plasmon_and_onset": "along c", "lowest_plasmon_eV": 12.27, "interband_onset_eV": null, "reflectance_percent": {"450 nm": 54, "550 nm": 61, "633 nm": 56, "650 nm": 54}, "permittivity_at_633_nm": {"ε1": -1.9, "ε2": 20}, "dip_in_reflectance": {"wavelength_nm": 720, "reflectance_percent": 49}, "interband_ε2": {"0.5 eV": 78, "0.75 eV": 52, "1 eV": 40, "1.25 eV": 26, "1.5 eV": 14, "2 eV": 20, "3 eV": 8.2, "5 eV": 5.2}, "plasmonic_quality_−ε1/ε2_at_633_nm": 0.09, "colour_CIELAB": {"L*": 82, "a*": -7, "b*": 5, "C*": 8}, "sunlight_absorbed_by_an_opaque_piece_percent": 36, "daylight_through_a_10_nm_film_percent": 24, "width_of_hyperbolic_range_eV": 0.0, "absorption_of_a_small_sphere_in_water_um2_per_um3": {"400 to 700 nm": 22, "700 to 1350 nm": 6.6}, "mean_interband_ε2_from_800_to_2500_nm": 39}, "ground_state": {"method": "r²SCAN", "program": "dft", "energy_above_hull_meV_per_atom": 10, "magnetic_order": "none"}, "notes_on_the_results": {"notes": ["The free electrons' plasma energy is 3.63 eV (2.8 across c and 4.9 along c). The plasmon is given for light polarised along c, where the crystal conducts best. That polarisation's ε₁ first rises through zero at 1.71 eV, but with an ε₂ of 10 that is too damped to count as a plasmon. The lowest zero that is sharp, or has little loss, is the plasmon at 12.27 eV.", "Up to 8 eV, the mean ε₂ of the transitions between bands has a local peak of 20 at 2.0 eV. For light polarised along c, the ε₂ of the transitions between bands is already over 1 at 0.3 eV, the lowest energy that is looked at, so no onset is given. A clear window, in which it stays under 1 just above the plasmon, is looked for only where the plasmon lies under 5 eV.", "At 633 nm, depending on the polarisation, it reflects 57% across c and 53% along c, a contrast of 4 points.", "Between 0.5 and 5 eV, a small sphere of it in water absorbs with its most prominent peak at 1.64 eV, where its cross-section for each volume is 16 μm² per μm³ and ε is −3.3 + 7.5i for the polarisation that absorbs most. By 5 eV that cross-section has risen further, to 79. The sphere's plasmon needs ε₁ near −3.5 and a small ε₂.", "From 1.72 eV to 1.83 eV, ε₁ is negative for one polarisation and positive for another. But to count as hyperbolic it has to be larger in size than ε₂ in both, and no such range is 0.05 eV wide. Within that stretch it comes nearest at 1.73 eV, where ε is −0.77 + 17i across c and 0.45 + 11i along c."]}, "run_times": {"this_property": ["r²SCAN single point with independent-particle optics (9 atoms, 396 k-points, 143 bands, k·p interpolation between the k-points): 99 s on 4 vCPUs (AMD EPYC)."]}}